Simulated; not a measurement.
{"formula": "LaPdSbO6", "space_group": "P312", "property": "point defect", "of": {"defect": "Sb vacancy"}, "method": {"name": "DD-RSH-CAM supercell at one k-point, with the atoms held where r²SCAN left them after a search in PBEsol, and corrected for its size", "program": "VASP 6.6.1, with our DFT code for the band gap and the permittivities, and pydefect 0.10.1 for the correction"}, "notes": ["Charges from +3 to −5 were calculated, in a supercell of 72 atoms whose images lie 10.5 Å apart. There, at one mean-value k-point, away from Γ, VASP relaxed 75 defect structures with PBEsol, and then, with r²SCAN, the best at each charge that the defect held. A relaxation stops, often at its first step in the second functional, once it is predicted to gain under 4 meV more in the first or 8 meV in the second, and that gain is counted. One that runs out of steps may have up to 50 meV left. The size correction (after Kumagai and Oba) uses a static permittivity of 12.9 to 15.3 by axis.", "The remaining notes are on the crystal's structure and ground state.", "In our tests on compounds of Rh, Ir, Pd, Pt or Au with oxygen or a halogen, the gap in r²SCAN was typically 30 to 50% narrower than HSE06's, which may itself be too wide."], "caution": "Some of these results are doubtful; see the notes after them.", "structure": {"cell": {"a": 5.232, "c": 5.237}, "sites": [["La", "1a", 0, 0, 0], ["Pd", "1d", "1/3", "2/3", 0.5], ["Sb", "1f", "2/3", "1/3", 0.5], ["O", "6l", 0.3673, 0.0014, 0.7107]], "relaxed_in": "r²SCAN", "starting_structure": "a calculated one, made by putting other elements into a structure from the Materials Project or the Crystallography Open Database and relaxing it with the learned potential PET-OMat"}, "values": {"stable_charges": null, "transition_levels": null}, "ground_state": {"method": "r²SCAN", "program": "our DFT code", "energy_above_hull_meV_per_atom": 0, "magnetic_order": "none"}, "notes_on_the_results": {"notes": ["VASP then ran DD-RSH-CAM on ten of the defect's structures and on the perfect cell, with the atoms held. Those are the states that were stable in r²SCAN or might become so, and the hybrid hasn't tested any other charge. The valence-band top is the perfect cell's highest level, moved by r²SCAN's step from its k-point to the true top, and the gap of 4.9 eV is DD-RSH-CAM's by our DFT code. These values leave out spin–orbit coupling, which narrows the ground state's gap by 0.05 eV. DD-RSH-CAM's share of exact exchange falls from 100% at short range to 20% at long range, which is the inverse of the crystal's electronic permittivity, and is half way between at 0.3 Å. Where a band edge is made of d levels whose shell isn't full, DD-RSH-CAM's gap can be far too wide: by 1 to 3 eV in the monoxides from MnO to NiO (Liu et al., 2020, J. Phys.: Condens. Matter 32, 015502). In our tests it is 0.7 eV too wide in TiO₂, whose shell is empty, and in LiCoO₂, whose cobalt has no moment, it is 6.5 eV where HSE06 gives 4.2.", "Its levels in DD-RSH-CAM aren't settled, since not every run finished soundly.", "Counting from the valence-band top, the study from r²SCAN's energies, in HSE06's gap of 3.6 eV, has (+3/+2) at 0.51 eV; (+2/0) at 1.57 eV; (0/−1) at 1.89 eV; (−1/−2) at 2.04 eV; (−2/−3) at 2.37 eV; (−3/−4) at 2.79 eV; (−4/−5) at 2.93 eV. That puts (+3/+2) 3.04 eV, (+2/0) 1.98 eV, (0/−1) 1.66 eV, (−1/−2) 1.51 eV, (−2/−3) 1.18 eV, (−3/−4) 0.76 eV and (−4/−5) 0.62 eV below HSE06's conduction-band bottom.", "These further numbers aren't settled. By DD-RSH-CAM's own states, at +2, +1, 0, −1, −2, −3, −4 and −5, (+2/0) lies 2.30 eV below the conduction-band bottom, (0/−2) lies 1.71 eV below the conduction-band bottom, (−2/−3) lies 1.58 eV below the conduction-band bottom, (−3/−4) lies 1.32 eV below the conduction-band bottom and (−4/−5) lies 0.86 eV below the conduction-band bottom."], "on_the_method": {"known_error": "This sort of defect wasn't checked systematically, but donors' levels deeper than 0.1 eV were 0.4 eV from measured ones on average, and anion vacancies' 0.2 eV."}}, "run_times": {"this_property": ["Our DFT code, r²SCAN DFPT permittivity and Born charges with their ground state (9 atoms, 5×5×5 k-mesh, further k-points of its own for the field's response): 7 s on 16 vCPUs (AMD EPYC).", "Our DFT code, RPA@r²SCAN dielectric matrix at one q-point with its ground state (9 atoms, 2×2×2 k-mesh, 1,114 empty bands, 150 eV screening cutoff): 14 s on 16 vCPUs (Intel Xeon).", "Our DFT code, DD-RSH-CAM single point (9 atoms, 81 k-points): 19 s on 16 vCPUs (Intel Xeon).", "Our DFT code, DD-RSH-CAM's screened stand-in single point with band energies (9 atoms, 81 k-points, bands at 7 k-points): 57 s on 16 vCPUs (Intel Xeon).", "Our DFT code, r²SCAN single point (9 atoms, 81 k-points): 6 s on 4 vCPUs (AMD EPYC).", "Our DFT code, HSE06 single point with band energies (9 atoms, 81 k-points, bands at 7 k-points): 1.8 min on 16 vCPUs (AMD EPYC).", "Our DFT code, r²SCAN single point with band energies (9 atoms, 6×6×6 k-mesh, bands at 4 k-points): 10 s on 4 vCPUs (AMD EPYC).", "Our DFT code, r²SCAN DFPT Γ-point phonons, permittivity and Born charges with their ground state (9 atoms, 5×5×5 k-mesh, further k-points of its own for the field's response): 99 s on 4 vCPUs (Intel Xeon Platinum 8259CL).", "pydefect, finite-size charge corrections, 101 runs: 1 to 5 s each on 4 vCPUs, summing to 4.0 min.", "Its runs, timed or not, include those on the perfect crystal, and the semilocal search for the defect's structures."]}}